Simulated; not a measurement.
{"formula": "Nb2Se2IBr", "space_group": "Imm2", "property": "electric field gradients and quadrupole couplings", "method": {"name": "r²SCAN+rVV10", "program": "dft", "known_error": "In our tests on 74 crystals, 83 quadrupole couplings of various elements lay typically 10% from the measured ones, and within 25% four times in five, though small ones can be far off."}, "notes": ["The gradients are for atoms at rest. Vzz is the tensor's principal value of largest size. A coupling is the size of eQVzz/h, for the isotope's tabulated quadrupole moment Q (Stone, IAEA, INDC(NDS)-0833, 2021). A site's number counts its element's sites in the structure's order.", "Spin–orbit coupling is left out, which can move the gradients at and beside I. In our tests it moved some heavy elements' by next to nothing, and Bi's in Bi₂Se₃ by over half."], "caution": "Some of these results are doubtful; see the notes after them.", "values": {"sites": {"Nb1": {"Vzz_1e21_V_per_m2": -8.94, "asymmetry": 0.77, "isotope": "93Nb", "quadrupole_coupling_size_MHz": 69.1, "highest_NQR_line_MHz": 11.0}, "Nb2": {"Vzz_1e21_V_per_m2": -5.28, "asymmetry": 0.92, "isotope": "93Nb", "quadrupole_coupling_size_MHz": 40.9, "highest_NQR_line_MHz": 6.32}, "Se1": {"Vzz_1e21_V_per_m2": -4.76, "asymmetry": 0.15}, "Se2": {"Vzz_1e21_V_per_m2": 1.92, "asymmetry": 0.44}, "I": {"Vzz_1e21_V_per_m2": -18.6, "asymmetry": 0.08, "isotope": "127I", "quadrupole_coupling_size_MHz": 309, "highest_NQR_line_MHz": 92.5}, "Br": {"Vzz_1e21_V_per_m2": -13.8, "asymmetry": 0.09, "Vzz_axis": "at 70° to its shortest bond (to Nb)", "isotope": "79Br", "quadrupole_coupling_size_MHz": 103, "highest_NQR_line_MHz": 51.4}}}, "structure": {"cell": {"a": 7.669, "b": 7.457, "c": 10.489}, "sites": [["Nb", "4c", 0.2173, 0, 0], ["Nb", "4d", 0, 0.1853, 0.1912], ["Se", "4c", 0.2744, 0, 0.2347], ["Se", "4d", 0, 0.2458, 0.9533], ["I", "4c", 0.2565, 0, 0.7133], ["Br", "4d", 0, 0.2614, 0.4641]], "relaxed_in": "r²SCAN+rVV10", "starting_structure": "a calculated one, made by putting other elements into a structure from the Materials Project or the Crystallography Open Database and relaxing it with the learned potential PET-OMat"}, "ground_state": {"method": "r²SCAN+rVV10", "program": "dft", "energy_above_hull_meV_per_atom": 6, "magnetic_order": "none", "kind_of_order_is_decided_in_this_method": false}, "notes_on_the_results": {"notes": ["Among the atoms of Br, Vzz lies along 2 different directions.", "By Löwdin's projections, Br's p orbital along the axis of Vzz holds 1.85 electrons, and the two across it 1.74 each on average. These counts move charge from anions to cations, so they compare only between sites with like neighbours, and to about 0.03 electron. In our tests an imbalance of under 0.2 electron followed the gradient poorly.", "Where the asymmetry is near 1, Vzz's sign and axis say little.", "The remaining notes are on the crystal's structure and ground state.", "A rougher run with a net moment of 2 μB held in the primitive cell lay 14.9 meV per atom lower, so a state with moments probably lies lower.", "In r²SCAN+rVV10, a gap as narrow as this crystal's is often half the real one, or less."]}, "run_times": {"this_property": ["r²SCAN+rVV10 single point with electric field gradients (12 atoms, 128 k-points): 58 s on 4 vCPUs (Intel Xeon).", "r²SCAN+rVV10 single point (12 atoms, 128 k-points): 71 s on 4 vCPUs (Intel Xeon).", "Together these used 8.6 vCPU-minutes."]}}